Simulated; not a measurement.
{"material": "amorphous Sc₀.₉Ga₀.₁O₁.₅ on 4H-SiC", "family": "amorphous insulators on GaN and silicon carbide", "design": {"channel": "4H-SiC", "host": "Sc", "guest": "Ga", "share": 0.1, "nitrogen": 0}, "what": "band alignment of amorphous Sc₀.₉Ga₀.₁O₁.₅ on 4H-SiC(0001)", "method": "The line-up is the mean of 9 stacks in r²SCAN, and the insulator's edges are the median of 6 vibrating cells in dielectric-dependent PBE0. All were quenched with the learned potential PET-MAD. The channel's edges are HSE06's, with spin–orbit coupling. The code is our DFT code, but for the channel's lattice and spin–orbit shift and the permittivity, which are VASP's. The interfaces are abrupt, with no interlayer. A stack has a gap if r²SCAN gives it over 0.3 eV at its one k-point. The others are averaged in, and the barriers are unsound if they are the majority. VASP is version 6.6.1, in our patched build r9 for the channel, and our patched build r10 for the permittivity. Stacks and cells of the glass are tested by their structures, with limits of our own, and those that fail are left out of the means. A stack fails if no chain of bonds leads through its insulator, if it holds a molecule of N₂, or if it partly crystallised. A cell of the glass fails for either of the last two reasons, and also counts as partly crystallised if neighbouring cations' bond-order vectors q₆ overlap by over 0.5 on average. One with a bond between two anions is also run in r²SCAN on 2×2×2 k-points, and fails unless it has a gap of at least 0.5 eV there. Any that fail several tests are counted under only one. The method's own check against measurements was made without these tests. PET-MAD gives forces in two ways, as the gradient of its energy and by a quicker direct prediction, which needn't agree with it. The glass alone was quenched with the gradient. The stacks, and the glasses in the method's own check against measurements, were quenched with the direct forces. On average, the middles of the stacks' films are 85% as dense as the glass. The optical permittivity is from r²SCAN in VASP.", "check_against_measurements": {"summary": "Barriers for holes were compared with 18 photoemission values from three groups, mostly of simple oxides on GaN. A change of insulator within one group's values was 0.63 eV off, against 1.03 eV for predicting no change, but among the metal oxides alone it was hardly better than predicting no change. Barriers for electrons failed the same check (1.6 eV off, no better than no change), and oxynitrides, the interface's own dipole and the other properties are unchecked.", "properties": {"barrier for holes": {"bar": "missed, with an error in a change of 0.63 eV, where 0.5 was allowed and predicting no change gives 1.03", "least_change_taken_as_resolved": "0.65 eV"}}, "failed": {"barrier for electrons": "an error in a change of 1.63 eV, against a bar of 0.50 and 1.60 for predicting no change"}}, "known_limit": "Against 12 measured cases on GaN and SiC, ten of this method's conduction edges were within about 0.8 eV, as often high as low. MgO's was about 3 eV too low, and that of an oxide of Al and Ti 1.5 eV too high. So a change in the barrier for electrons between insulators was no better than predicting none.", "caveats": ["By our own rule, a cell is partly crystallised if its cations' strongest Bragg peak is over half a perfect crystal's. Glassy ones have 0.15 to 0.4 of it, and some lie between.", "The hybrid's gaps of these glasses can miss those of real films by about 2 eV either way. Silica's is 9.9 eV against a measured 8.9 (Afanas'ev and Stesmans, 2000), and MgO's barriers on GaN are 2.3 eV for holes and 0.1 for electrons, against a measured 1.2 and 2.8 (Supardan and colleagues, 2019)."], "percent_of_stacks_with_a_gap": 100.0, "channel_gap_ev": 3.137, "values": {"electron_barrier_ev": 0.746, "hole_barrier_ev": 2.027, "insulator_gap_ev": 5.91, "density_g_cm3": 3.797, "optical_permittivity": 4.108}, "standard_errors_of_sampling": {"electron_barrier_ev": 0.113, "hole_barrier_ev": 0.114, "insulator_gap_ev": 0.081, "density_g_cm3": 0.03, "optical_permittivity": 0.033}, "tests_of_the_structures": {"stacks": {"calculated": 10, "passed": 9, "partly_crystallised": 1}, "cells_of_the_glass": {"calculated": 6, "passed": 6}}, "definitions": "The barrier for holes is the channel's valence edge less the insulator's, and that for electrons is the insulator's conduction edge less the channel's. By our own rule, the glass's valence edge passes over one filled level for every 20 anions, which in oxides usually puts it 0.2 to 0.7 eV under the highest, and with nitrogen can put it further. Its conduction edge passes over up to as many empty levels that are spread over fewer than ten atoms.", "run_times": ["r²SCAN and HSE06 on the channel's crystal in our DFT code (8 atoms): 8 s on 16 vCPUs (Intel Xeon).", "melt and quench of the insulator on the channel with PET-MAD, 10 runs (280 atoms): 1,095 to 1,668 s each on 16 vCPUs (AMD EPYC).", "r²SCAN relaxation of the stack in our DFT code, 10 runs (376 atoms): 184 to 478 s each on 16 vCPUs (Intel Xeon).", "melt, quench and vibrations of the glass with PET-MAD, on its energy's gradient, 6 runs (105 atoms): 3,004 to 3,501 s each on 4 vCPUs (AMD EPYC).", "r²SCAN relaxation of the glass in our DFT code, 6 runs (105 atoms): 110 to 344 s each on 16 vCPUs (AMD EPYC, Intel Xeon).", "levels of the glass in our DFT code, once with HSE06 and twice with dielectric-dependent PBE0, 6 runs (105 atoms): 232 to 474 s each on 16 vCPUs (AMD EPYC, Intel Xeon)."]}